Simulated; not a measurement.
{"formula": "Ni3IrCu2", "space_group": "Fddd", "property": "electric field gradients and quadrupole couplings", "method": {"name": "r²SCAN", "program": "our DFT code", "known_error": "These runs use our DFT code's usual PAW data, as the ground state did."}, "notes": ["The gradients are for atoms at rest. Vzz is the tensor's principal value of largest size. A coupling is the size of eQVzz/h, for the isotope's tabulated quadrupole moment Q (Stone, IAEA, INDC(NDS)-0833, 2021). A site's number counts its element's sites in the structure's order.", "Spin–orbit coupling is left out, which can move the gradients at and beside Ir. In our tests it moved some heavy elements' by next to nothing, and Bi's in Bi₂Se₃ by over half.", "The gradients are those of the magnetic state, whose order, uneven filling of the orbitals or slight distortion can give a site a gradient or an asymmetry that the structure's symmetry forbids. Where it makes a site's atoms differ, the largest is given. An NQR line leaves out the hyperfine field of that order, which would split it.", "The remaining notes are on the crystal's structure and ground state.", "The magnetic orders were compared without spin–orbit coupling, which is strong on Ir, and can change which is lowest.", "r²SCAN can give a metal moments that are too large, or that the real one lacks, and can choose the wrong order."], "caution": "Some of these results are doubtful; see the notes after them.", "structure": {"origin_choice": 2, "cell": {"a": 5.07, "b": 7.215, "c": 15.138}, "sites": [["Ni", "8a", 0.125, 0.125, 0.125], ["Ni", "16g", 0.125, 0.125, 0.4574], ["Ir", "8b", 0.125, 0.125, 0.625], ["Cu", "16g", 0.125, 0.125, 0.2897]], "relaxed_in": "r²SCAN", "starting_structure": "a calculated one from the Alexandria database"}, "values": {"sites": {"Ni1": {"Vzz_1e21_V_per_m2": -4.2, "asymmetry": 0.17, "isotope": "61Ni", "quadrupole_coupling_size_MHz": 16.5, "highest_NQR_line_MHz": 8.27}, "Ni2": {"Vzz_1e21_V_per_m2": -2.41, "asymmetry": 0.07, "isotope": "61Ni", "quadrupole_coupling_size_MHz": 9.45, "highest_NQR_line_MHz": 4.73}, "Ir": {"Vzz_1e21_V_per_m2": 1.95, "asymmetry": 0.97, "Vzz_axis": "along c (towards a neighbouring Ni)", "isotope": "191Ir", "quadrupole_coupling_size_MHz": 38.4, "highest_NQR_line_MHz": 22.0}, "Cu": {"Vzz_1e21_V_per_m2": -0.42, "asymmetry": 0.05, "isotope": "63Cu", "quadrupole_coupling_size_MHz": 2.24, "highest_NQR_line_MHz": 1.12}}}, "ground_state": {"method": "r²SCAN", "program": "our DFT code", "energy_above_hull_meV_per_atom": 58, "magnetic_order": "ferromagnetic"}, "notes_on_the_results": {"notes": ["By Löwdin's projections in our DFT code, Ir's d orbitals hold 8.15 electrons, and dxy + dx²−y² − (dxz + dyz)/2 − dz² is +0.06, with z along the axis of Vzz. These counts move charge from anions to cations, so they compare only between sites with like neighbours, and to about 0.03 electron. A positive imbalance makes Vzz more positive, but uneven p orbitals, which aren't counted, often outweigh it.", "The gradient at Ir is less sure than the known error says.", "The gradient at Ni1 and Ni2 is less sure than the known error says. In our repeats of gradients over 0.3 × 10²¹ V/m² that passed our other checks, our DFT code's and VASP's sizes differed by over a quarter at 17 of 48 sites of Ni, against 4% of the sites of most other elements.", "At Ni1, Ni2 and Cu, a coarser mesh of k-points may change the gradient by up to a quarter, or by 0.04 × 10²¹ V/m² where it is small.", "Where the asymmetry is near 1, Vzz's sign and axis say little."]}, "run_times": {"this_property": ["Our DFT code, r²SCAN single point with electric field gradients (12 atoms, 1,296 k-points, spin-polarised): 86 s on 16 vCPUs (Intel Xeon).", "Our DFT code, r²SCAN single point with electric field gradients on a coarser k-mesh as a check (12 atoms, 720 k-points, spin-polarised): 60 s on 16 vCPUs (Intel Xeon).", "Our DFT code, r²SCAN single point (12 atoms, 720 k-points, spin-polarised): 87 s on 16 vCPUs (Intel Xeon).", "Together these used 62 vCPU-minutes."]}}